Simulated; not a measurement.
{"formula": "Ba3(BO3)P", "space_group": "P6_3/mmc", "property": "surface energy and band edges", "of": {"face": "(0 0 0 1)", "terminations": ["BaBO3, with Ba at 2.06 Å beneath it as cut", "Ba, with P at 1.35 Å beneath it as cut"]}, "method": {"name": "r²SCAN on a slab", "program": "dft"}, "notes": ["The cut breaks 11.4 Ba–O (2.73 Å) and 3.8 Ba–P (3.40 Å) bonds per nm², for the two new faces together.", "The slab's two sides differ, so its energy and stress are their means, and any pair of numbers is in the order of the terminations.", "The slab is bare and stoichiometric. A learned potential (PET-OMat) chose its cut.", "The remaining notes are on the crystal's structure and ground state.", "The gap in r²SCAN is typically 20 to 30% too narrow, by our tests."], "caution": "Some of these results are doubtful; see the notes after them.", "values": {"mean_surface_energy_J_per_m2": null, "ionisation_energy_eV": null, "electron_affinity_eV": null}, "structure": {"cell": {"a": 5.515, "c": 13.615}, "sites": [["Ba", "2b", 0, 0, 0.25], ["Ba", "4f", "1/3", "2/3", 0.5989], ["B", "2c", "1/3", "2/3", 0.25], ["P", "2a", 0, 0, 0], ["O", "6h", 0.4785, 0.957, 0.25]], "relaxed_in": "r²SCAN", "starting_structure": "a measured one from the Crystallography Open Database", "slab": {"atoms": 32, "thickness_A": 27.2, "surface_cell": {"a": 5.51, "b": 5.51, "gamma": 120.0}}}, "ground_state": {"method": "r²SCAN", "program": "dft", "energy_above_hull_meV_per_atom": 0, "magnetic_order": "none"}, "notes_on_the_results": {"notes": ["As cut, the slab has an electric field inside, from a polar cut or from charge that passes between its sides, and it wasn't relaxed. Another termination of this face needn't have one. Such a field tilts a slab's levels, and makes its energy depend on its thickness. So its figures are unreliable, and none is given as a value."], "on_the_method": {"known_error": "None applies, since it gives no value."}}, "run_times": {"this_property": ["The learned potential PET-OMat, first guess at the structure, which DFT may not use (16 atoms): 9 s on 4 vCPUs (AMD EPYC).", "The learned potential PET-OMat, screening and relaxations of candidate slabs, 4 runs (at most 128 atoms): from 67 s (1 face) to 11 min (13 faces) on 16 vCPUs, summing to 18 min.", "r²SCAN relaxation in a fixed cell, 6 runs (cell with vacuum): from 22 s (32 atoms, 6 k-points, 7 steps) to 1.7 min (80 atoms, 6 k-points, 7 steps) on 16 vCPUs (AMD EPYC), summing to 6.9 min.", "r²SCAN single point, 14 runs: from 11 s (16 atoms, 500 k-points) to 2.5 min (64 atoms, 60 k-points, cell with vacuum) on 16 vCPUs (AMD EPYC), summing to 12 min.", "r²SCAN single point, 7 runs: from 8 s (16 atoms, 32 k-points) to 40 s (32 atoms, 16 k-points, cell with vacuum) on 4 vCPUs (AMD EPYC), summing to 2.9 min.", "r²SCAN single point with band energies, 3 runs (cell with vacuum): from 61 s (64 atoms, 18 k-points, bands at 18 k-points) to 5.0 min (80 atoms, 18 k-points, bands at 22 k-points) on 16 vCPUs (AMD EPYC), summing to 9.3 min.", "r²SCAN single point with band energies (16 atoms, 32 k-points, bands at 1 k-point): 8 s on 4 vCPUs (AMD EPYC).", "HSE06 single point with band energies (16 atoms, 32 k-points, bands at 1 k-point): 22 s on 16 vCPUs (AMD EPYC).", "HSE06 single point (80 atoms, 2 k-points, cell with vacuum): 48 min on 32 vCPUs (AMD EPYC).", "HSE06 single point, 2 runs (6 k-points, cell with vacuum): 6.8 min (32 atoms) and 30 min (48 atoms) on 16 vCPUs (AMD EPYC).", "Together these used 48 vCPU-hours.", "These runs were for 5 cuts of its faces together."]}}